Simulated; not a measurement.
{"formula": "CaMn4Ge6", "space_group": "I-42m", "property": "electric field gradients and quadrupole couplings", "method": {"name": "r²SCAN", "program": "dft", "known_error": "In our tests on 74 crystals, none a known magnet or with a U, 83 quadrupole couplings lay typically 10% from the measured ones, but small ones can be far off, and in four salts with nearly degenerate d orbitals Fe's Mössbauer splittings were mostly 1.6 to 3 times too large."}, "notes": ["The gradients are for atoms at rest. Vzz is the tensor's principal value of largest size. A coupling is the size of eQVzz/h, for the isotope's tabulated quadrupole moment Q (Stone, IAEA, INDC(NDS)-0833, 2021). A site's number counts its element's sites in the structure's order.", "The remaining notes are on the crystal's structure and ground state.", "r²SCAN can give a metal moments that are too large, or that the real one lacks, and can choose the wrong order."], "caution": "Some of these results are doubtful; see the notes after them.", "values": {"sites": {"Ca": {"Vzz_1e21_V_per_m2": 1.83, "asymmetry": 0.29, "isotope": "43Ca", "quadrupole_coupling_size_MHz": 1.81, "highest_NQR_line_MHz": 0.384}, "Mn": {"Vzz_1e21_V_per_m2": -5.27, "asymmetry": 0.67, "Vzz_axis": "towards a neighbouring Ge", "isotope": "55Mn", "quadrupole_coupling_size_MHz": 42.0, "highest_NQR_line_MHz": 11.7}, "Ge1": {"Vzz_1e21_V_per_m2": 11.7, "asymmetry": 0.44, "isotope": "73Ge", "quadrupole_coupling_size_MHz": 55.3, "highest_NQR_line_MHz": 9.08}, "Ge2": {"Vzz_1e21_V_per_m2": -18.6, "asymmetry": 0.36, "isotope": "73Ge", "quadrupole_coupling_size_MHz": 88.2, "highest_NQR_line_MHz": 14.5}}}, "structure": {"cell": {"a": 6.547, "c": 8.972}, "sites": [["Ca", "2a", 0, 0, 0], ["Mn", "8i", 0.1588, 0.1588, 0.4145], ["Ge", "4c", 0, 0.5, 0], ["Ge", "8i", 0.198, 0.198, 0.6938]], "relaxed_in": "r²SCAN", "starting_structure": "a calculated one from the Open Quantum Materials Database"}, "ground_state": {"method": "r²SCAN", "program": "dft", "energy_above_hull_meV_per_atom": 211, "magnetic_order": "antiferromagnetic"}, "notes_on_the_results": {"notes": ["By Löwdin's projections, Mn's d orbitals hold 5.79 electrons, and dxy + dx²−y² − (dxz + dyz)/2 − dz² is −0.12, with z along the axis of Vzz. These counts move charge from anions to cations, so they compare only between sites with like neighbours, and to about 0.03 electron. A positive imbalance makes Vzz more positive, but uneven p orbitals, which aren't counted, often outweigh it.", "At Ca, Ge1 and Ge2, a coarser mesh of k-points may change the gradient by up to a quarter, or by 0.04 × 10²¹ V/m² where it is small.", "The gradients are those of the magnetic state, whose order, uneven filling of the orbitals or slight distortion can give a site a gradient or an asymmetry that the structure's symmetry forbids. Where it makes a site's atoms differ, the largest is given. Vzz runs from −5.27 to −3.99 at Mn and from −18.6 to −16.8 at Ge2. An NQR line leaves out the hyperfine field of that order, which would split it.", "The remaining notes are on the crystal's structure and ground state.", "In its magnetic order, a distortion strains the crystal by up to 0.7% and shifts atoms by up to 0.09 Å, which is averaged out in the structure that is given."]}, "run_times": {"this_property": ["r²SCAN single point with electric field gradients, 2 runs (22 atoms, spin-polarised): 91 s (256 k-points) and 3.6 min (500 k-points) on 16 vCPUs (Intel Xeon).", "r²SCAN single point (22 atoms, 256 k-points, spin-polarised): 2.4 min on 16 vCPUs (Intel Xeon).", "Together these used 2.0 vCPU-hours."]}}